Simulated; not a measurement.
{"formula": "MgZrAu", "space_group": "P-62m", "property": "optical response and colour of a metal", "method": {"name": "r²SCAN", "program": "dft", "known_error": "In our tests on 21 metals, its reflectance near 633 nm missed the measured one by 4 percentage points in the median, but by 19 to 28 in copper, TiN and AuAl₂, and in an earlier test by 38 in VN."}, "notes": ["The spectrum is that of independent particles, without local fields or spin–orbit coupling. The free electrons' damping isn't calculated, but taken as 0.1 eV. The transitions between bands are smeared by 0.1 eV, and their lifetimes, which would smooth peaks and dips, are left out.", "A reflectance is a flat surface's at normal incidence, and the colour is that of its mirror reflection in daylight. They and ε are means over polarisations. The film is free-standing and has that mean ε, and the sunlight is AM1.5G. The sphere is far smaller than the wavelength, and a value for a range is a mean over photon energy.", "r²SCAN puts the filled d bands of Au too high, so any transitions from them begin too low, in a true metal by some tenths of an eV.", "The lowest plasmon is taken as the first energy at which ε₁ rises through zero with an ε₂ under 2, or under 5 if that zero is sharp. The strongest peak of energy loss can lie far higher. Over 8 eV ε₁ often grazes zero, so the plasmon can be many eV wide, and another zero could have counted. Its energy hasn't been tested against measurement."], "caution": "The crystal's structure or ground state is in some doubt; see the notes after the results.", "values": {"unscreened_plasma_energy_of_free_electrons_eV": 3.06, "least_unscreened_plasma_energy_over_polarisations_eV": 2.11, "polarisation_of_plasmon_and_onset": "along c", "lowest_plasmon_eV": 13.24, "interband_onset_eV": null, "reflectance_percent": {"450 nm": 50, "550 nm": 56, "633 nm": 60, "650 nm": 61}, "permittivity_at_633_nm": {"ε1": -9.0, "ε2": 20}, "interband_ε2": {"0.5 eV": 44, "0.75 eV": 38, "1 eV": 40, "1.25 eV": 36, "1.5 eV": 28, "2 eV": 19, "3 eV": 11, "5 eV": 5.4}, "plasmonic_quality_−ε1/ε2_at_633_nm": 0.45, "colour_CIELAB": {"L*": 80, "a*": 3, "b*": 6, "C*": 6}, "sunlight_absorbed_by_an_opaque_piece_percent": 40, "daylight_through_a_10_nm_film_percent": 28, "width_of_hyperbolic_range_eV": 0.0, "absorption_of_a_small_sphere_in_water_um2_per_um3": {"400 to 700 nm": 18, "700 to 1350 nm": 4.9}, "mean_interband_ε2_from_800_to_2500_nm": 37}, "structure": {"cell": {"a": 6.947, "c": 4.272}, "sites": [["Mg", "3f", 0.247, 0, 0], ["Zr", "3g", 0.5828, 0, 0.5], ["Au", "1b", 0, 0, 0.5], ["Au", "2c", "1/3", "2/3", 0]], "relaxed_in": "r²SCAN", "starting_structure": "a calculated one from the Open Quantum Materials Database"}, "ground_state": {"method": "r²SCAN", "program": "dft", "energy_above_hull_meV_per_atom": 34, "magnetic_order": "none"}, "notes_on_the_results": {"notes": ["The free electrons' plasma energy is 3.06 eV (2.1 across c and 4.4 along c). The plasmon is given for light polarised along c, where the crystal conducts best. That polarisation's ε₁ first rises through zero at 2.03 eV, but with an ε₂ of 11 that is too damped to count as a plasmon. The lowest zero that is sharp, or has little loss, is the plasmon at 13.24 eV.", "Up to 8 eV, the mean ε₂ of the transitions between bands has a local peak of 9.5 at 6.3 eV. For light polarised along c, the ε₂ of the transitions between bands is already over 1 at 0.3 eV, the lowest energy that is looked at, so no onset is given. A clear window, in which it stays under 1 just above the plasmon, is looked for only where the plasmon lies under 5 eV.", "At 633 nm, by axis, ε is −13 + 25i across c and −0.75 + 10i along c. Depending on the polarisation, it reflects 68% across c and 44% along c, a contrast of 24 points.", "Between 0.5 and 5 eV, a small sphere of it in water absorbs with its most prominent peak at 4.64 eV, where its cross-section for each volume is 63 μm² per μm³ and ε is −0.38 + 5.1i. The sphere's plasmon needs ε₁ near −3.5 and a small ε₂.", "From 0.32 eV to 1.69 eV, ε₁ is negative for one polarisation and positive for another, and that is the widest of several such stretches. But to count as hyperbolic it has to be larger in size than ε₂ in both, and no such range is 0.05 eV wide. Within that stretch it comes nearest at 0.60 eV, where ε is 25 + 49i across c and −58 + 32i along c.", "The remaining notes are on the crystal's structure and ground state.", "The crystal's relaxation moved far from the starting structure.", "The crystal lies 34 meV per atom above another structure of this formula, one built by analogy with a form of ScMgAu, in space group P6_3/mmc."]}, "run_times": {"this_property": ["r²SCAN single point with independent-particle optics (9 atoms, 490 k-points, 130 bands, k·p interpolation between the k-points): 97 s on 4 vCPUs (AMD EPYC)."]}}